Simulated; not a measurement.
{"formula": "CaYGa6", "space_group": "Pmm2", "property": "optical response and colour of a metal", "method": {"name": "r²SCAN", "program": "dft", "known_error": "In our tests on 21 metals, its reflectance near 633 nm missed the measured one by 4 percentage points in the median, but by 19 to 28 in copper, TiN and AuAl₂, and in an earlier test by 38 in VN."}, "notes": ["The spectrum is that of independent particles, without local fields or spin–orbit coupling. The free electrons' damping isn't calculated, but taken as 0.1 eV. The transitions between bands are smeared by 0.1 eV, and their lifetimes, which would smooth peaks and dips, are left out.", "A reflectance is a flat surface's at normal incidence, and the colour is that of its mirror reflection in daylight. They and ε are means over polarisations. The film is free-standing and has that mean ε, and the sunlight is AM1.5G. The sphere is far smaller than the wavelength, and a value for a range is a mean over photon energy.", "The lowest plasmon is taken as the first energy at which ε₁ rises through zero with an ε₂ under 2, or under 5 if that zero is sharp. The strongest peak of energy loss can lie far higher. Over 8 eV ε₁ often grazes zero, so the plasmon can be many eV wide, and another zero could have counted. Its energy hasn't been tested against measurement."], "structure": {"cell": {"a": 4.369, "b": 5.955, "c": 6.072}, "sites": [["Ca", "1a", 0, 0, 0], ["Y", "1d", 0.5, 0.5, 0.2069], ["Ga", "1b", 0, 0.5, 0.8502], ["Ga", "1c", 0.5, 0, 0.3652], ["Ga", "2g", 0, 0.2595, 0.4648], ["Ga", "2h", 0.5, 0.2503, 0.7417]], "relaxed_in": "r²SCAN", "starting_structure": "a calculated one from the Alexandria database"}, "values": {"unscreened_plasma_energy_of_free_electrons_eV": 4.95, "least_unscreened_plasma_energy_over_polarisations_eV": 3.2, "polarisation_of_plasmon_and_onset": "along b", "lowest_plasmon_eV": 13.63, "interband_onset_eV": null, "reflectance_percent": {"450 nm": 65, "550 nm": 65, "633 nm": 68, "650 nm": 68}, "permittivity_at_633_nm": {"ε1": -10, "ε2": 28}, "interband_ε2": {"0.5 eV": 97, "0.75 eV": 51, "1 eV": 42, "1.25 eV": 41, "1.5 eV": 41, "2 eV": 27, "3 eV": 17, "5 eV": 6.1}, "plasmonic_quality_−ε1/ε2_at_633_nm": 0.36, "colour_CIELAB": {"L*": 85, "a*": 1, "b*": 1, "C*": 2}, "sunlight_absorbed_by_an_opaque_piece_percent": 32, "daylight_through_a_10_nm_film_percent": 16, "width_of_hyperbolic_range_eV": 0.0, "absorption_of_a_small_sphere_in_water_um2_per_um3": {"400 to 700 nm": 11, "700 to 1350 nm": 3.1}, "mean_interband_ε2_from_800_to_2500_nm": 50}, "ground_state": {"method": "r²SCAN", "program": "dft", "energy_above_hull_meV_per_atom": 114, "magnetic_order": "none"}, "notes_on_the_results": {"notes": ["The free electrons' plasma energy is 4.95 eV (5.4 along a, 5.8 along b and 3.2 along c). The plasmon is given for light polarised along b, where the crystal conducts best. That polarisation's ε₁ first rises through zero at 1.27 eV, but with an ε₂ of 46 that is too damped to count as a plasmon. The lowest zero that is sharp, or has little loss, is the plasmon at 13.63 eV.", "For light polarised along b, the ε₂ of the transitions between bands is already over 1 at 0.3 eV, the lowest energy that is looked at, so no onset is given. A clear window, in which it stays under 1 just above the plasmon, is looked for only where the plasmon lies under 5 eV.", "At 633 nm, by axis, ε is −19 + 29i along a, −19 + 24i along b and 7.3 + 32i along c. Depending on the polarisation, it reflects 73% along a, 73% along b and 58% along c, a contrast of 15 points.", "The absorption of a small sphere of it in water has no strong, clear peak between 0.5 and 5 eV, but rises to 67 μm² per μm³ by 5 eV. The sphere's plasmon needs ε₁ near −3.5 and a small ε₂.", "From 0.58 eV to 2.68 eV, ε₁ is negative for one polarisation and positive for another. But to count as hyperbolic it has to be larger in size than ε₂ in both, and no such range is 0.05 eV wide. Within that stretch it comes nearest at 1.01 eV, where ε is −34 + 64i along a, −16 + 36i along b and 15 + 32i along c."]}, "run_times": {"this_property": ["r²SCAN single point with independent-particle optics (8 atoms, 350 k-points, 175-point k-mesh for the optics, 107 bands, k·p interpolation between the k-points): 50 s on 4 vCPUs (AMD EPYC)."]}}